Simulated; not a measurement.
{"formula": "BaPtBiAs", "space_group": "Cmcm", "property": "optical response and colour of a metal", "method": {"name": "r²SCAN+rVV10", "program": "dft", "known_error": "In our tests on 21 metals, its reflectance near 633 nm missed the measured one by 4 percentage points in the median, but by 19 to 28 in copper, TiN and AuAl₂, and in an earlier test by 38 in VN."}, "notes": ["The spectrum is that of independent particles, without local fields or spin–orbit coupling. The free electrons' damping isn't calculated, but taken as 0.1 eV. The transitions between bands are smeared by 0.1 eV, and their lifetimes, which would smooth peaks and dips, are left out.", "A reflectance is a flat surface's at normal incidence, and the colour is that of its mirror reflection in daylight. They and ε are means over polarisations. The film is free-standing and has that mean ε, and the sunlight is AM1.5G. The sphere is far smaller than the wavelength, and a value for a range is a mean over photon energy.", "The lowest plasmon is taken as the first energy at which ε₁ rises through zero with an ε₂ under 2, or under 5 if that zero is sharp. The strongest peak of energy loss can lie far higher. Over 8 eV ε₁ often grazes zero, so the plasmon can be many eV wide, and another zero could have counted. Its energy hasn't been tested against measurement."], "structure": {"cell": {"a": 4.847, "b": 18.137, "c": 4.824}, "sites": [["Ba", "4c", 0, 0.0964, 0.25], ["Pt", "4c", 0, 0.3312, 0.25], ["Bi", "4c", 0, 0.7508, 0.25], ["As", "4c", 0, 0.4664, 0.25]], "relaxed_in": "r²SCAN+rVV10", "starting_structure": "a calculated one, made by putting other elements into a structure from the Materials Project or the Crystallography Open Database and relaxing it with the learned potential PET-OMat"}, "values": {"unscreened_plasma_energy_of_free_electrons_eV": 3.97, "least_unscreened_plasma_energy_over_polarisations_eV": 2.74, "polarisation_of_plasmon_and_onset": "along c", "lowest_plasmon_eV": 11.58, "interband_onset_eV": null, "reflectance_percent": {"450 nm": 38, "550 nm": 42, "633 nm": 47, "650 nm": 48}, "permittivity_at_633_nm": {"ε1": 0.64, "ε2": 10}, "interband_ε2": {"0.5 eV": 67, "0.75 eV": 40, "1 eV": 20, "1.25 eV": 15, "1.5 eV": 11, "2 eV": 10, "3 eV": 8.8, "5 eV": 8.8}, "colour_CIELAB": {"L*": 72, "a*": 3, "b*": 6, "C*": 7}, "sunlight_absorbed_by_an_opaque_piece_percent": 47, "daylight_through_a_10_nm_film_percent": 41, "width_of_hyperbolic_range_eV": 0.0, "absorption_of_a_small_sphere_in_water_um2_per_um3": {"400 to 700 nm": 22, "700 to 1350 nm": 7.7}, "mean_interband_ε2_from_800_to_2500_nm": 28}, "ground_state": {"method": "r²SCAN+rVV10", "program": "dft", "energy_above_hull_meV_per_atom": 39, "magnetic_order": "none"}, "notes_on_the_results": {"notes": ["The free electrons' plasma energy is 3.97 eV (3.8 along a, 2.7 along b and 5.0 along c). The plasmon is given for light polarised along c, where the crystal conducts best. That polarisation's ε₁ first rises through zero at 2.95 eV, but with an ε₂ of 7.0 that is too damped to count as a plasmon. The lowest zero that is sharp, or has little loss, is the plasmon at 11.58 eV.", "For light polarised along c, the ε₂ of the transitions between bands is already over 1 at 0.3 eV, the lowest energy that is looked at, so no onset is given. A clear window, in which it stays under 1 just above the plasmon, is looked for only where the plasmon lies under 5 eV.", "At 633 nm, by axis, ε is 0.16 + 9.4i along a, 8.2 + 13i along b and −6.5 + 8.4i along c. Depending on the polarisation, it reflects 41% along a, 41% along b and 60% along c, a contrast of 20 points by the unrounded values.", "The absorption of a small sphere of it in water has no strong, clear peak between 0.5 and 5 eV, but rises to 52 μm² per μm³ by 5 eV. The sphere's plasmon needs ε₁ near −3.5 and a small ε₂.", "From 0.97 eV to 2.94 eV, ε₁ is negative for one polarisation and positive for another, and that is the widest of several such stretches. But to count as hyperbolic it has to be larger in size than ε₂ in both, and no such range is 0.05 eV wide. Within that stretch it comes nearest at 1.76 eV, where ε is −1.2 + 9.0i along a, 8.4 + 12i along b and −9.8 + 9.6i along c."]}, "run_times": {"this_property": ["r²SCAN+rVV10 single point with independent-particle optics (8 atoms, 270 k-points, 135-point k-mesh for the optics, 138 bands, k·p interpolation between the k-points): 2.2 min on 4 vCPUs (Intel Xeon)."]}}